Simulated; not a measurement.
{"what": "The passage of one Al atom through graphene with no defect, at 2% biaxial tension.", "series": ["Metals through graphene with no defect, at 2% biaxial tension (the metal changes)", "Al through graphene with no defect, under biaxial tension (the strain changes)"], "method": "Plane-wave PAW DFT in our DFT code, with a smooth cutoff about 390 eV, Gaussian smearing of 0.05 eV, a dipole correction and a search for lower electronic states at each minimum and top. Structures, and every value that names no other method, are from r²SCAN+rVV10 on a shifted 2×2 k-mesh, at its own lattice constant. The values of HSE06+rVV10, rev-vdW-DF2, RPBE are single points at those structures, and not their own minima or saddles. HSE06's rVV10 has our DFT code's own fitted damping. RPBE has no dispersion. Each value under energies includes the change that r²SCAN+rVV10 gave on a shifted 4×4 k-mesh. The periodic cell is neutral, with one guest, and the sheet free-standing, with no substrate, metal film or field. Energies are static, with no zero-point or thermal terms, and with collinear spin and no spin–orbit coupling.", "search": "The learned potential PET-MAD-S 1.6 proposed the structures: it dropped the atom on up to ten spots of each face (or of one, where they're alike) and put it at 16 random places in the sheet, all within 2.3 Å of the cell's middle, and relaxed 5 ways through, of which 2 had their minima relaxed in DFT. The minima and tops given here were then relaxed in r²SCAN+rVV10, with every atom free and the cell fixed, the tops by a climbing elastic band. The atom was also dropped on any of the usual sites that those lacked in r²SCAN+rVV10 itself. The path is the lowest over all those hops, which may be joined through copies by symmetry. Hops that looked far lower than the highest weren't climbed. No path was tried on which the atom stays behind in place of one of the sheet's, so a lower route may exist.", "lab_check": "The barriers are unchecked, as we found no measured one for a metal's passage through a known opening. Against related measurements, mostly on supported sheets or bulk crystals, r²SCAN+rVV10 missed two of our marks. Taking a top under the free atom's energy plus 0.3 eV as passable, it gave 4 of 5 reported outcomes (3 of them inferred with DFT's help), but not the only one that was blocked, Au at bilayer silica. For K on graphene it gave a binding 46% (0.46 eV) stronger, and a height just over 7% lower, than those on graphite, against marks of 25% and 7%. It met our marks on 6 bond lengths in graphene's holes (1.2% off on average; 4 are EXAFS fits of N-doped carbon powders) and on adatoms' sites and magnetism (5 of 6 right, but not Co's site).", "known_errors": "The search can miss a lower path or minimum. A second one, with other random starts and twice the effort, moved 5 of 58 random cases' barriers by over 0.1 eV: one down by 0.4 eV (53%), and four up by 8 to 14%. Another learned potential led DFT to a barrier over 0.1 eV lower in 2 of 27 (by 4 to 5%), and to such a deeper minimum in 1 of 28 (by 7% of its binding). Cells about twice as large moved 10 barriers by 0.05 eV on average (1.5% of their mean, but 45% of the smallest), and their binding energies by up to 7%, though the cases that depend most on the k-mesh weren't among them. In 4 cases VASP, on the same structures, differed by up to 0.02 eV in the barrier (at most 8%) and up to 0.13 eV in the binding energy (29% of that one).", "definitions": "A minimum counts if the guest has pulled none of the sheet's atoms from its place, or else only where no other was found. A landing is the lowest such one that an atom dropped from that side relaxed into, which can lie within the sheet, or at which the proposed paths stopped at over 0.5 Å from the middle on that side, if the way from there has the same top. A barrier is the path's top over that landing, so it leaves out the energy to get away again afterwards. The binding energy is the free atom's and the empty sheet's, less that of the deepest minimum that counts, which needn't lie on the path. A height is over the sheet's middle plane, as that lies about the atom. The solid metal is fcc Al.", "doubts": ["Some of these results are doubtful; see the notes after them."], "empty_sheet": {"cell": "C72", "unstrained_lattice_constant_A": 2.455, "faces_are_alike": true, "widest_straight_channel_radius_to_the_nuclei_A": 1.45, "buckling_A": 0.0, "cell_moment_muB": {"r²SCAN+rVV10": 0.0, "HSE06+rVV10": 0.0, "rev-vdW-DF2": 0.0, "RPBE": 0.0}, "work_function_of_the_upper_face_eV": 4.44}, "free_atom_moment_muB": {"r²SCAN+rVV10": 1.0, "HSE06+rVV10": 1.0, "rev-vdW-DF2": 1.0, "RPBE": 1.0}, "energies": {"barrier_from_above_eV": {"r²SCAN+rVV10": 8.27, "HSE06+rVV10": 8.73, "rev-vdW-DF2": 8.42, "RPBE": 8.32}, "binding_energy_eV": {"r²SCAN+rVV10": 1.24, "HSE06+rVV10": 1.3, "rev-vdW-DF2": 1.3, "RPBE": 0.82}, "top_over_the_free_atom_eV": {"r²SCAN+rVV10": 7.03, "HSE06+rVV10": 7.43, "rev-vdW-DF2": 7.11, "RPBE": 7.5}, "deepest_minimum_over_the_solid_metal_eV": {"r²SCAN+rVV10": 2.5}, "top_over_the_solid_metal_eV": {"r²SCAN+rVV10": 10.76}}, "agreement": {"barrier_from_above": "The 4 functionals span 0.46 eV (6% of r²SCAN+rVV10's value), and agree on the sign.", "binding_energy": "The 4 functionals span 0.48 eV (39% of r²SCAN+rVV10's value), and agree on the sign.", "top_over_the_free_atom": "The 4 functionals span 0.47 eV (7% of r²SCAN+rVV10's value), and agree on the sign."}, "rates": {"about": "log₁₀ of the passages a second of an atom at the upper landing, by Arrhenius's law with an assumed, and not calculated, attempt frequency of 10¹³ per second. It leaves out getting away on the far side, and the atom's leaving by easier ways.", "at_100_C": {"r²SCAN+rVV10": -98.7, "HSE06+rVV10": -104.9, "rev-vdW-DF2": -100.7, "RPBE": -99.4, "spread_in_decades": 6.2}, "at_400_C": {"r²SCAN+rVV10": -48.9, "HSE06+rVV10": -52.4, "rev-vdW-DF2": -50.0, "RPBE": -49.3, "spread_in_decades": 3.4}}, "landing_from_above": {"height_A": 2.09, "nearest_neighbours_A": {"C": [2.54, 2.54, 2.55, 2.56, 2.57, 2.57]}, "guest_hirshfeld_moment_muB": 0.0, "guest_bader_charge_e": 0.84, "largest_move_of_a_sheet_atom_A": 0.02, "cell_moment_muB": {"r²SCAN+rVV10": 0.0, "HSE06+rVV10": 0.81, "rev-vdW-DF2": 0.0, "RPBE": 0.0}, "about_the_moments": "On so coarse a k-mesh a hybrid can give a sheet with little or no gap a false moment.", "work_function_of_the_upper_face_eV": 3.66}, "top_of_the_path": {"height_A": 1.17, "nearest_neighbours_A": {"C": [1.89, 1.89, 1.99, 2.06]}, "guest_hirshfeld_moment_muB": 0.4, "guest_bader_charge_e": 2.04, "sheet_bonds_opened": ["C–C from 1.45 to 2.71 Å", "C–C from 1.45 to 2.49 Å"], "largest_move_of_a_sheet_atom_A": 1.69, "cell_moment_muB": {"r²SCAN+rVV10": 1.0, "HSE06+rVV10": 1.0, "rev-vdW-DF2": 1.0, "RPBE": 1.0}, "work_function_of_the_upper_face_eV": 4.33, "energy_of_bending_the_sheet_alone_eV": 11.95}, "path": {"about": "From above to below, in r²SCAN+rVV10, without the finer mesh. Energies count from the landing from above, and the images' include the smearing's entropy.", "steps": [{"minimum_eV": 0.0, "height_A": 2.09, "nearest_neighbours_A": {"C": [2.54, 2.54, 2.55, 2.56, 2.57, 2.57]}}, {"hop": "climbed", "top_eV": 8.08, "images_height_A": [2.1, 2.19, 1.79, 1.17, 0.13, -0.58, -1.39, -2.12, -2.1], "images_eV": [0.0, 0.45, 4.57, 8.1, 6.84, 6.37, 5.61, 0.18, 0.0], "images_cell_moment_muB": [0.0, 0.0, 1.0, 1.0, 1.0, 1.0, 1.0, 0.0, 0.0]}, {"minimum_eV": 0.0, "height_A": -2.09, "nearest_neighbours_A": {"C": [2.54, 2.54, 2.55, 2.56, 2.57, 2.57]}}], "higher_paths_tops_eV": [8.72]}, "structures": {"about": "Cartesian positions in Å, from r²SCAN+rVV10, of the guest and of 24 of the sheet's atoms about its way.", "cell": [[15.023, 0.0, 0.0], [-7.512, 13.01, 0.0], [0.0, 0.0, 14.0]], "empty": ["C 0.00 1.45 0.00", "C 1.25 0.72 0.00", "C -1.25 3.61 0.00", "C 0.00 2.89 0.00", "C 1.25 -0.72 0.00", "C 2.50 -1.45 0.00", "C 2.50 1.45 0.00", "C 1.25 3.61 0.00", "C -3.76 -3.61 0.00", "C -5.01 -1.45 0.00", "C -5.01 1.45 0.00", "C -3.76 0.72 0.00", "C -2.50 -2.89 0.00", "C -1.25 -3.61 0.00", "C -3.76 -0.72 0.00", "C -2.50 -1.45 0.00", "C -2.50 1.45 0.00", "C -1.25 0.72 0.00", "C -3.76 3.61 0.00", "C -2.50 2.89 0.00", "C 0.00 -2.89 0.00", "C 1.25 -3.61 0.00", "C -1.25 -0.72 0.00", "C 0.00 -1.45 0.00"], "landing_from_above": ["Al -0.03 0.01 2.08", "C 0.00 1.46 -0.02", "C 1.26 0.73 -0.02", "C -1.25 3.62 -0.01", "C 0.00 2.90 -0.01", "C 1.26 -0.73 -0.01", "C 2.51 -1.45 0.00", "C 2.51 1.45 -0.01", "C 1.25 3.62 -0.01", "C -3.76 -3.62 0.01", "C -5.01 -1.45 0.00", "C -5.01 1.45 -0.01", "C -3.76 0.72 -0.01", "C -2.51 -2.90 0.01", "C -1.25 -3.62 0.02", "C -3.76 -0.72 0.00", "C -2.51 -1.45 0.00", "C -2.51 1.45 -0.01", "C -1.26 0.73 -0.02", "C -3.76 3.62 0.00", "C -2.51 2.90 -0.01", "C 0.00 -2.90 0.01", "C 1.25 -3.62 0.01", "C -1.26 -0.73 -0.01", "C 0.00 -1.46 -0.01"], "top_of_the_path": ["Al -2.58 0.25 1.64", "C 0.18 1.64 0.48", "C 1.29 0.75 0.23", "C -1.18 3.75 0.20", "C 0.09 3.03 0.13", "C 1.20 -0.71 0.28", "C 2.45 -1.44 0.08", "C 2.52 1.45 -0.02", "C 1.31 3.68 -0.15", "C -3.79 -3.68 -0.27", "C -5.10 -1.55 -0.20", "C -5.04 1.35 0.19", "C -3.91 0.51 0.33", "C -2.54 -2.99 -0.14", "C -1.27 -3.67 -0.07", "C -3.89 -0.87 0.04", "C -2.58 -1.60 0.13", "C -2.01 2.05 1.50", "C -0.90 1.39 1.27", "C -3.73 3.64 0.38", "C -2.39 3.13 0.70", "C -0.04 -2.93 0.07", "C 1.22 -3.63 0.00", "C -1.39 -0.97 0.61", "C -0.08 -1.49 0.35"]}, "notes_on_the_results": {"doubts": ["The finer k-mesh moved r²SCAN+rVV10's binding energy from 1.05 to 1.24 eV, so it probably depends on the cell's size too."]}, "run_times": ["relaxation with r²SCAN+rVV10 in our DFT code (2 atoms): 4 s on 8 vCPUs (AMD EPYC).", "starting structures, relaxed by the learned potential PET-MAD-S 1.6 (72 atoms): 87 s on 4 vCPUs (AMD EPYC).", "r²SCAN+rVV10 relaxations in our DFT code, with searches for lower electronic states, 7 runs (72 to 73 atoms): 101 to 354 s each on 16 vCPUs (AMD EPYC, Intel Xeon).", "a search for resting places and paths, by the learned potential PET-MAD-S 1.6 (73 atoms): 396 s on 8 vCPUs (AMD EPYC).", "r²SCAN+rVV10 climbing elastic band in our DFT code, with a search for lower electronic states at its top, 3 runs (73 atoms): 276 to 2,905 s each on 16 vCPUs (AMD EPYC, Intel Xeon).", "single points in our DFT code, with searches for lower electronic states, by r²SCAN+rVV10, rev-vdW-DF2, RPBE, 4 runs (1 to 73 atoms): 145 to 1,393 s each on 16 vCPUs (AMD EPYC, Intel Xeon).", "HSE06+rVV10 single point in our DFT code, started from r²SCAN+rVV10's, with searches for lower electronic states, 2 runs (73 atoms): 1,668 to 2,268 s each on 16 vCPUs (Intel Xeon).", "single points in our DFT code, with searches for lower electronic states, by r²SCAN+rVV10 (72 atoms): 375 s on 16 vCPUs (Intel Xeon).", "HSE06+rVV10 single point in our DFT code, started from r²SCAN+rVV10's, with searches for lower electronic states, 2 runs (1 to 72 atoms): 19 to 33 s each on one H200.", "r²SCAN+rVV10 relaxation of the solid metal in our DFT code (1 atoms): 6 s on 8 vCPUs (AMD EPYC)."]}